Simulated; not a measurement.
{"formula": "Sr3LaRhO6", "space_group": "R-3c", "property": "surface energy and band edges", "of": {"face": "(1 0 -1 1)", "termination": "half a plane of Rh, with O at 0.37 Å beneath it as cut"}, "method": {"name": "r²SCAN on a slab, with HSE06 for the band edges that are marked so", "program": "dft", "known_error": "In our tests on ten faces, ionisation energies were on average 0.4 eV off in HSE06 and 0.8 in r²SCAN, and up to 1.1 and 1.7 too low (MgO), and seven faces' affinities 0.3 and 0.4 eV off on average, and up to 0.9 and 1.2; the surface energy is untested."}, "notes": ["The band edges are the crystal's own, and leave out the face's states in the gap.", "The cut leaves half of one plane on each side, and a face that ends in a whole plane can have very different values.", "The cut breaks 16.9 Sr–O (2.60 to 2.66 Å), 6.3 Rh–O (2.10 Å) and 4.2 La–O (2.41 Å) bonds per nm², for the two new faces together.", "The slab is bare and stoichiometric. A learned potential (PET-OMat) chose its cut and starting positions, from which r²SCAN relaxed it, with its middle held. A reconstruction may have been missed.", "The remaining notes are on the crystal's structure and ground state.", "In our tests on compounds of Rh, Ir, Pd, Pt or Au with oxygen or a halogen, the gap in r²SCAN was typically 30 to 50% narrower than HSE06's, which may itself be too wide."], "caution": "Some of these results are doubtful; see the notes after them.", "values": {"surface_energy_J_per_m2": 1.33, "ionisation_energy_eV": 4.04, "electron_affinity_eV": 1.74, "ionisation_energy_hse06_eV": 4.89, "electron_affinity_hse06_eV": 1.15, "gap_at_face_eV": 0.74, "empty_surface_states_below_conduction_bottom_eV": 1.56, "tensile_surface_stress_averaged_over_directions_N_per_m": -0.3, "outer_atoms_move_out_from_slab_middle_A": {"Rh": -0.22}}, "structure": {"cell": {"a": 9.831, "c": 11.695}, "sites": [["Sr", "18e", 0.3714, 0, 0.25], ["La", "6a", 0, 0, 0.25], ["Rh", "6b", 0, 0, 0], ["O", "36f", 0.0263, 0.1853, 0.395]], "relaxed_in": "r²SCAN", "starting_structure": "a guess, made by putting other elements into another crystal's structure, and relaxing or resizing it with learned potentials", "slab": {"atoms": 132, "thickness_A": 20.6, "surface_cell": {"a": 9.64, "b": 9.83, "gamma": 90.0}}}, "ground_state": {"method": "r²SCAN", "program": "dft", "energy_above_hull_meV_per_atom": 0, "magnetic_order": "none"}, "notes_on_the_results": {"notes": ["Relaxing forms new La–O bonds of 2.15 Å in place of severed ones.", "It moves O atoms by up to 1.6 Å, so the values are of a face that has rearranged, and may no longer end as it was cut.", "Another cut of this face, which the learned potential puts about as low or lower, wasn't calculated to the end or failed a check."]}, "run_times": {"this_property": ["The learned potential PET-OMat, first guess at the structure, which DFT may not use (22 atoms): 10 s on 4 vCPUs (Intel Xeon).", "The learned potential PET-OMat, screening and relaxations of candidate slabs, 5 runs: from 53 s (at most 128 atoms, 1 face) to 5.1 min (at most 128 atoms, 12 faces) on 16 vCPUs, summing to 12 min.", "r²SCAN relaxation in a fixed cell, 6 runs (cell with vacuum): from 34 s (66 atoms, 6 k-points, 5 steps) to 3.8 min (132 atoms, 9 k-points, 7 steps) on 16 vCPUs, summing to 10 min.", "r²SCAN single point, 18 runs: from 16 s (44 atoms, 45 k-points) to 9.2 min (110 atoms, 36 k-points, cell with vacuum) on 16 vCPUs (Intel Xeon), summing to 42 min.", "r²SCAN single point, 4 runs (22 atoms): from 16 s (54 k-points) to 69 s (105 k-points) on 4 vCPUs (Intel Xeon), summing to 2.3 min.", "r²SCAN single point with band energies, 3 runs (cell with vacuum): from 2.4 min (110 atoms, 9 k-points, bands at 17 k-points) to 3.4 min (132 atoms, 9 k-points, bands at 14 k-points) on 16 vCPUs (Intel Xeon), summing to 8.6 min.", "r²SCAN single point with band energies, 2 runs (22 atoms, bands at 1 k-point): 16 s (3×3×3 k-mesh) and 19 s (32 k-points) on 4 vCPUs (Intel Xeon).", "HSE06 single point with band energies (22 atoms, 32 k-points, bands at 1 k-point): 45 s on 16 vCPUs (AMD EPYC).", "HSE06 single point, 3 runs (cell with vacuum): from 2.6 min (66 atoms, 4 k-points) to 8.3 min (88 atoms, 4 k-points) on 16 vCPUs (Intel Xeon), summing to 15 min.", "Together these used 24 vCPU-hours.", "These runs were for 6 cuts of its faces together."]}}